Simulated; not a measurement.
{"formula": "La14InAl", "space_group": "P4/mmm", "property": "orbital make-up of the electronic states", "method": {"name": "r²SCAN, with Löwdin's projections of the states", "program": "our DFT code", "known_error": "In our tests on 61 crystals, our DFT code and VASP agreed within 0.05 eV on a centre and 1 point on a share nine times in ten, but another choice of orbitals often changes a share by 10 to 60% of itself, and typically moves a centre by 0.1 eV, or by 0.3 for an early metal's d and 0.7 for a metal's p."}, "notes": ["Our DFT code projects the states on free atoms' orbitals, made orthogonal by Löwdin's method, and our own script averages over energy, so counts and shares are approximate."], "caution": "The crystal's structure or ground state is in some doubt; see the notes after the results.", "values": {"filled_shells": null, "shares_at_the_fermi_level_percent": null}, "structure": {"cell": {"a": 7.309, "c": 10.397}, "sites": [["La", "1a", 0, 0, 0], ["La", "1c", 0.5, 0.5, 0], ["La", "2e", 0, 0.5, 0.5], ["La", "2f", 0, 0.5, 0], ["La", "8r", 0.2535, 0.2535, 0.2601], ["In", "1b", 0, 0, 0.5], ["Al", "1d", 0.5, 0.5, 0.5]], "relaxed_in": "r²SCAN", "starting_structure": "a calculated one from the Alexandria database"}, "ground_state": {"method": "r²SCAN", "program": "our DFT code", "energy_above_hull_meV_per_atom": 29, "magnetic_order": "antiferromagnetic"}, "notes_on_the_results": {"notes": ["A run for this analysis departs from the ground state's: a moment differs by 0.37 μB. So one of the two isn't converged, or they are in different states. For that reason its figures, which follow, don't count as the crystal's values. Filled states per atom, of the shells that this analysis covers, with their centre, and in brackets their mean energies around the 10% and the 90% mark: La 5d, 2.3 electrons at −0.91 eV (−2.14 to −0.21); La 4f, 0.1 electrons at −0.60 eV (−1.43 to −0.10); In 5s, 1.2 electrons at −5.17 eV (−5.39 to −4.29); In 5p, 2.1 electrons at −1.23 eV (−2.01 to −0.32); Al 3p, 2.1 electrons at −1.20 eV (−1.98 to −0.32). Energies are from the Fermi level, and states are counted down to −12 eV, or −17 for La 5d, In 5s, In 5p and Al 3p. A shell may have gaps between its marks, and a little weight in a distant band can pull either one far out. The d shell of La is wide enough to take in part of its neighbours' states, so its count can be too high. The f shell of La is empty in the free atom, so what is counted in it is mixed in from other states, and depends much on the projection.", "A run for this analysis departs from the ground state's: a moment differs by 0.37 μB. So one of the two isn't converged, or they are in different states. For that reason its figures, which follow, don't count as the crystal's values. States at the Fermi level, per eV and per atom of each element: La 5d 0.922, La 4f 0.101, In 5s 0.012, In 5p 0.330 and Al 3p 0.348. So the states there are 79% La 5d, 9% La 4f, 2% In 5p, 2% Al 3p and 8% in other orbitals. The d shell of La is wide enough to take in part of its neighbours' states, so its share can be too high. The f shell of La is empty in the free atom, so its share depends much on the projection. All the states, of both spins, per eV and atom: 1.014 at the Fermi level. Below it they average 1.291 over 0.3 eV and 1.459 over 1.5 eV, and above it 1.295 and 1.562. Within 1.5 eV of the Fermi level, and averaged over about 0.1 eV, that density is highest (1.90) at −1.25 eV. It is lowest (1.01) at the Fermi level.", "The remaining notes are on the crystal's structure and ground state.", "Only some starts reach its moments, and DFT often gives such a metal moments that the real one lacks, so this one's may not be real.", "Against the structure on which the magnetic orders were first compared, the lowest one's relaxation strains the crystal by up to 2.0%."]}, "run_times": {"this_property": ["Our DFT code, r²SCAN single point with density of states, 4 runs (32 atoms, 324-point k-mesh for the density of states, spin-polarised): from 14 min (75 k-points) to 17 min (192 k-points) on 16 vCPUs (AMD EPYC), summing to 65 min."]}}